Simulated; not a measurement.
{"formula": "TiPdAuAl", "space_group": "F-43m", "property": "optical response and colour of a metal", "method": {"name": "r²SCAN", "program": "dft", "known_error": "In our tests on 21 metals, its reflectance near 633 nm missed the measured one by 4 percentage points in the median, but by 19 to 28 in copper, TiN and AuAl₂, and in an earlier test by 38 in VN."}, "notes": ["The spectrum is that of independent particles, without local fields or spin–orbit coupling. The free electrons' damping isn't calculated, but taken as 0.1 eV. The transitions between bands are smeared by 0.1 eV, and their lifetimes, which would smooth peaks and dips, are left out.", "A reflectance is a flat surface's at normal incidence, and the colour is that of its mirror reflection in daylight. They and ε are means over polarisations. The film is free-standing and has that mean ε, and the sunlight is AM1.5G. The sphere is far smaller than the wavelength, and a value for a range is a mean over photon energy. The dip is the lowest clear local minimum from 390 to 750 nm, and its place is only rough.", "r²SCAN puts the filled d bands of Au too high, so any transitions from them begin too low, in a true metal by some tenths of an eV.", "The lowest plasmon is taken as the first energy at which ε₁ rises through zero with an ε₂ under 2, or under 5 if that zero is sharp. The strongest peak of energy loss can lie far higher. Over 8 eV ε₁ often grazes zero, so the plasmon can be many eV wide, and another zero could have counted. Its energy hasn't been tested against measurement."], "structure": {"cell": {"a": 6.31}, "sites": [["Ti", "4a", 0, 0, 0], ["Pd", "4c", 0.25, 0.25, 0.25], ["Au", "4d", 0.75, 0.75, 0.75], ["Al", "4b", 0.5, 0.5, 0.5]], "relaxed_in": "r²SCAN", "starting_structure": "a calculated one from the Alexandria database"}, "values": {"unscreened_plasma_energy_of_free_electrons_eV": 4.49, "lowest_plasmon_eV": 13.07, "interband_onset_eV": null, "reflectance_percent": {"450 nm": 41, "550 nm": 41, "633 nm": 41, "650 nm": 41}, "permittivity_at_633_nm": {"ε1": 4.3, "ε2": 12}, "dip_in_reflectance": {"wavelength_nm": 580, "reflectance_percent": 40}, "interband_ε2": {"0.5 eV": 26, "0.75 eV": 39, "1 eV": 32, "1.25 eV": 18, "1.5 eV": 14, "2 eV": 12, "3 eV": 14, "5 eV": 11}, "colour_CIELAB": {"L*": 70, "a*": -2, "b*": -1, "C*": 2}, "sunlight_absorbed_by_an_opaque_piece_percent": 48, "daylight_through_a_10_nm_film_percent": 33, "absorption_of_a_small_sphere_in_water_um2_per_um3": {"400 to 700 nm": 14, "700 to 1350 nm": 8.0}, "mean_interband_ε2_from_800_to_2500_nm": 27}, "ground_state": {"method": "r²SCAN", "program": "dft", "energy_above_hull_meV_per_atom": 78, "magnetic_order": "none"}, "notes_on_the_results": {"notes": ["The mean ε₁ first rises through zero at 1.59 eV, but with an ε₂ of 14 that is too damped to count as a plasmon. The lowest zero that is sharp, or has little loss, is the plasmon at 13.07 eV.", "Up to 8 eV, the mean ε₂ of the transitions between bands has local peaks of 39 at 0.8 eV, 16 at 2.5 eV, 15 at 4.4 eV and 8.8 at 6.4 eV. It is already over 1 at 0.3 eV, the lowest energy that is looked at, so no onset is given. A clear window, in which it stays under 1 just above the plasmon, is looked for only where the plasmon lies under 5 eV.", "The absorption of a small sphere of it in water has no strong, clear peak between 0.5 and 5 eV, but rises to 49 μm² per μm³ by 5 eV. The sphere's plasmon needs ε₁ near −3.5 and a small ε₂."]}, "run_times": {"this_property": ["r²SCAN single point with independent-particle optics (4 atoms, 1,024 k-points, 57 bands, k·p interpolation between the k-points): 19 s on 4 vCPUs (Intel Xeon)."]}}